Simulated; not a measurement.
{"material": "amorphous In₄₂Zn₃₃Sn₂₅ oxide", "nominal_atomic_percent": {"In": 17.07, "O": 59.35, "Sn": 10.16, "Zn": 13.41}, "how_its_cells_were_made": "The learned potential PET-MAD-S 1.6 cooled 6 melts of about 98 atoms (starting temperature 3300 to 3800 K) at 73 to 250 K/ps, with its pressure corrected to DFT's, to 45% of their starting temperature, and then to 300 K in a few ps. VASP, in r²SCAN+rVV10 without spin, then relaxed each glass's atoms and volume at 0 K. Springs kept the hot anions from pairing. So fast a quench leaves more disorder than a real glass has, and the composition may really crystallise or unmix.", "cell": "Number 4 of 6. One cell's values scatter about the glass's.", "atoms_in_the_cell": {"In": 18, "O": 60, "Sn": 10, "Zn": 13}, "structure": {"method": "A learned potential's quench, last relaxed in r²SCAN+rVV10 by our DFT code.", "cubic_cell_side_angstrom": 10.797, "positions_angstrom": {"In": [[2.78, 3.01, 2.84], [6.8, 9.74, 4.26], [10.51, 5.75, 6.72], [8.28, 3.3, 5.5], [6.12, 1.29, 7.18], [5.04, 4.08, 5.41], [9.78, 4.94, 10.4], [6.86, 4.93, 7.98], [3.31, 2.47, 8.22], [8.15, 6.92, 4.98], [3.69, 0.84, 0.47], [3.89, 8.41, 10.53], [3.27, 0.62, 5.02], [9.28, 7.53, 1.92], [6.91, 2.55, 10.17], [9.26, 10.34, 9.91], [1.17, 10.19, 1.85], [0.01, 8.95, 4.48]], "O": [[0.43, 8.18, 2.52], [3.51, 4.47, 4.15], [5.86, 8.79, 2.53], [2.31, 4.41, 1.23], [5.72, 0.76, 0.75], [7.34, 0.55, 2.71], [10.25, 0.4, 2.55], [10.4, 6.16, 8.7], [8.45, 3.72, 9.1], [8.55, 9.23, 0.86], [9.12, 8.55, 8.95], [3.34, 4.36, 9.18], [8.74, 5.75, 3.29], [7.08, 8.31, 6.3], [10.52, 0.75, 8.77], [5.97, 6.58, 4.49], [0.47, 9.57, 10.65], [4.19, 2.18, 6.3], [4.28, 1.36, 3.37], [3.43, 6.61, 0.57], [0.31, 6.65, 0.4], [6.52, 3.34, 6.7], [6.98, 6.73, 8.9], [6.01, 8.72, 10.41], [8.7, 1.89, 7.05], [7.46, 10.54, 8.26], [5.96, 4.48, 9.98], [4.49, 2.95, 1.3], [10.21, 3.42, 1.32], [1.92, 1.45, 1.6], [5.31, 1.82, 8.98], [1.7, 2.13, 4.46], [0.87, 9.14, 7.88], [1.87, 10.03, 3.95], [0.96, 5.45, 3.41], [2.43, 1.72, 9.91], [8.42, 1.16, 0.06], [10.3, 10.67, 5.58], [10.32, 3.74, 6.29], [8.59, 8.64, 3.76], [9.39, 2.69, 3.8], [3.25, 9.67, 1.39], [10.19, 7.37, 5.58], [5.68, 5.64, 1.5], [2.45, 7.39, 9.0], [8.41, 6.04, 0.71], [3.06, 7.61, 6.1], [4.95, 8.55, 7.82], [4.75, 9.44, 4.89], [6.51, 3.5, 3.93], [2.73, 10.71, 6.83], [0.36, 3.65, 9.55], [7.38, 3.07, 1.47], [8.26, 5.35, 6.35], [1.33, 2.17, 7.34], [3.25, 10.03, 9.44], [7.04, 0.54, 5.51], [3.12, 7.17, 3.19], [1.81, 5.23, 6.46], [4.94, 5.68, 6.91]], "Sn": [[2.9, 8.92, 7.67], [6.74, 9.89, 1.14], [7.02, 8.6, 8.41], [5.93, 2.08, 2.56], [4.18, 4.68, 0.21], [0.31, 7.86, 9.39], [5.09, 7.6, 6.0], [1.75, 6.4, 1.83], [9.02, 1.83, 1.9], [10.2, 2.67, 8.12]], "Zn": [[2.41, 6.06, 4.76], [0.78, 0.22, 7.01], [10.78, 1.28, 4.24], [1.48, 3.42, 5.84], [5.04, 6.87, 2.8], [3.06, 5.78, 7.89], [3.59, 9.1, 3.31], [1.44, 0.09, 9.52], [7.29, 4.87, 2.36], [10.2, 4.42, 3.07], [6.69, 6.35, 10.73], [8.64, 0.02, 6.59], [1.2, 2.88, 0.3]]}}, "density": {"method": "The volume that VASP's r²SCAN+rVV10 gave after the learned potential's quench.", "known_error": "It was 4% from the measured density (root mean square) in 45 oxide glasses and dense films.", "g_per_cm3": 6.68}, "thermal_conductivity": {"method": "Calculated by the harmonic theory of Allen and Feldman, in r²SCAN+rVV10 without spin, by our plane-wave PAW DFT code. That relaxed the cell's atoms again at its volume, to 0.003 eV/Å, and found its force constants by perturbation theory, at 500 eV and Γ. They were interpolated to 4×4×4 wavevectors, with the long-ranged forces of the Born charges. A mode's diffusivity sums its couplings to the others by the heat flux, and we gave that sum's delta function a Gaussian's standard deviation of 0.99 meV, which is four spacings of the lower half of the modes. The modes have Bose–Einstein statistics, and the structure is frozen at every temperature. Anharmonicity, the long free paths of sound waves, any electrons' heat and a film's interfaces are left out.", "known_error": "It usually reads low, and it failed its check on films. For about 55 bulk oxide glasses at room temperature, it gave a median 0.8 of the measured value, and 0.65 to 1.1 for eight in ten. About a quarter of those were measured as diffusivities, which we multiplied by our own heat capacities. For 19 oxide and nitride films the median was 0.8 too, but that range was 0.5 to 1.6, and it predicted the changes between one laboratory's films no better than assuming none. In–Zn and In–Ga–Zn oxides read 0.45 to 0.75, and no oxide of Hf or Zr could be checked. Other temperatures are nearly unchecked, and the cold values can be much lower still, as Si₃N₄'s was at 100 K.", "at_300_k_w_per_m_k": 0.837, "along_x_y_and_z_at_300_k_w_per_m_k": [0.85, 0.81, 0.85], "by_temperature_w_per_m_k": {"100 K": 0.464, "150 K": 0.616, "200 K": 0.719, "250 K": 0.789, "300 K": 0.837, "400 K": 0.894, "500 K": 0.924, "600 K": 0.941}}, "dielectric_response": {"method": "Perturbation theory in r²SCAN+rVV10 by our DFT code, on a shifted 2×2×2 mesh, with the ions' part from the harmonic modes at Γ. One soft mode can dominate that part in a cell.", "known_error": "These weren't themselves checked against measurements. In 356 oxide cells both constants were a median 2% above those of a method in VASP, whose static constant erred by about 25% against measured oxides. That one was 1.6 to 1.8 times too high for five of nine films with much La or Zr, and only 0.4 to 0.6 of the four highest measured constants, those of Nb₂O₅, SrTa₂O₆, LaLuO₃ and a bismuth borate.", "electronic_dielectric_constant": 4.52, "static_dielectric_constant": 16.9, "mean_born_charges_e": {"In": 3.31, "O": -2.14, "Sn": 4.04, "Zn": 2.17}}, "notes_on_the_results": {"remarks": ["2 of the 6 melts showed Bragg peaks at first, and ended amorphous only when cooled again, faster."]}, "run_times": ["r²SCAN+rVV10 relaxation, perturbation theory with a field and Allen–Feldman sums in our DFT code (101 atoms): 674 s on 16 vCPUs (AMD EPYC)."]}